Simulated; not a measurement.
{"material": "Pt on GaN(10-10)", "family": "contacts to nitride semiconductors", "design": {"semiconductor": "GaN", "face": "(10-10)", "contact": "Pt"}, "name": "Pt on GaN(10-10)", "semiconductor": "GaN", "semiconductor_face": "(10-10)", "contact": "Pt", "contact_structure": "fcc", "contact_space_group": "Fm-3m", "spin": "none, so any magnetic order is left out", "terminating_element": null, "segregated_element": null, "method": "Periodic cells of alternating semiconductor and contact, each with two interfaces and its own orientation of the contact, which takes the strain. The learned potential PET-MAD chose each cell's endings and arrangement. Our DFT code then relaxed all but the semiconductor's middle in r²SCAN (PAW, 480 eV). A barrier joins r²SCAN's Fermi level to the bulk's HSE06 band edges through the electrostatic potential in that middle, with spin–orbit coupling in the valence edge. It and the interface energy are means of the cell's two interfaces. The interface energy is against the bulk semiconductor and the strained contact, whose strain energy is the learned potential's, at the chemical potentials given, which are in the middle of any range that is left free, and against the pure element for any added atoms. That with no reservoir has each cell at the potentials that favour it least, of those that the two crystals allow. A relaxation has settled once its forces are under 0.12 eV/Å and the next step promises under 0.03 eV, or once they are under 0.35 eV/Å and two steps have gained under 0.03 eV.", "check_against_measurements": {"summary": "This method failed its comparison with measurements on such contacts. Against published electron barriers of 13 contacts on GaN and AlN, it was 1.16 eV off (root mean square), though studies of n-type and p-type layers differ by more than that among themselves. Within one study, the difference between two contacts was 1.00 eV off, which is worse than the 0.42 eV of predicting none. AlGaN₂, BN, most compounds and interface energies are unchecked. That comparison came before the search was made to favour stoichiometric faces, and a rerun of most of its cases was still worse than predicting none. The calculated gaps of GaN and AlN are 3.15 and 5.61 eV, against a measured 3.43 (Liu et al., MRS Proceedings) and 6.02 (Physical Review B 82, 075208, 2010). So these values are this method's, and aren't known to be a real contact's.", "properties": {}}, "notes": ["every interface is clean and at 0 K; the search lets the outer 3 to 4 Å of each crystal mix, which for a reactive metal can take up most or all of the contact, as that may be only 11 Å thick", "the search is short and can miss the lowest arrangement, and the barriers have no image lowering or band bending", "the k-mesh is shifted to leave out the zone's centre, so states at a band's very edge aren't sampled; a negative barrier means that the Fermi level lies in the band, and its size is rough", "VASP supplied the band edges' small steps from the k-mesh to the true extrema, and the spin–orbit shift", "in choosing the cells, any more or less N than a stoichiometric face has was priced at whichever end of the semiconductor's range of chemical potentials favours it least"], "caution": "Some of these results are doubtful; see the notes after them.", "electron_barrier_eV": 1.57, "hole_barrier_eV": 1.59, "hse06_band_gap_eV": 3.15, "interface_energy_J_per_m2": 1.08, "interface_energy_with_no_reservoir_J_per_m2": 1.39, "values_are": "means over the cells", "cells_without_a_result": 0, "barrier_standard_error_eV": 0.19, "barrier_standard_error_is": "from the 0.27 eV by which such a contact's cells usually scatter", "chemical_potentials_against_the_elements_eV": {"Ga": -0.65, "N": -0.65, "Pt": 0.0}, "cells": [{"contact_face": "(311)", "contact_strains_percent": [-0.9, -2.6], "area_angstrom2": 49.7, "formula": "Ga49N46Pt41", "electron_barrier_eV": 1.55, "hole_barrier_eV": 1.6, "interface_energy_J_per_m2": 1.01, "k_mesh": [4, 4, 1], "largest_force_eV_per_angstrom": 0.049, "relaxation_settled": true, "thickest_mixed_layer_angstrom": 2.3, "contact_atoms": 41, "contact_atoms_over_3.6_angstrom_from_the_semiconductors": 21, "structure_from_the_learned_potential": {"lattice_angstrom": [[3.188, 5.194, 0.0], [-6.377, 5.194, 0.0], [2.471, 1.317, 35.377]], "species": ["Pt", "Pt", "Pt", "Pt", "Pt", "Pt", "Pt", "Pt", "Pt", "Pt", "Pt", "Pt", "Pt", "Ga", "Ga", "N", "Ga", "N", "Ga", "N", "Ga", "N", "Ga", "N", "N", "Ga", "Ga", "N", "N", "Ga", "N", "Ga", "Ga", "N", "N", "Ga", "Ga", "N", "Ga", "N", "Ga", "N", "Ga", "N", "Ga", "N", "Ga", "N", "Ga", "N", "Ga", "N", "Ga", "N", "Ga", "N", "Ga", "N", "Ga", "N", "Ga", "N", "Ga", "N", "Ga", "N", "Ga", "N", "Ga", "N", "Ga", "N", "Ga", "N", "Ga", "N", "Ga", "N", "Ga", "N", "Ga", "N", "Ga", "N", "Ga", "N", "Ga", "Ga", "N", "N", "Ga", "N", "N", "Ga", "Ga", "N", "N", "N", "Ga", "Ga", "N", "Ga", "Ga", "Ga", "N", "N", "Ga", "Pt", "Pt", "Pt", "Pt", "Pt", "Pt", "Pt", "Ga", "Pt", "Pt", "Pt", "Pt", "Pt", "Pt", "Pt", "Pt", "Pt", "Pt", "Pt", "Pt", "Pt", "Pt", "Pt", "Pt", "Pt", "Pt", "Pt", "Pt", "Pt"], "cartesian_positions_angstrom": [[-3.938, 4.734, -14.635], [-4.748, 7.39, -14.612], [0.869, 4.768, -14.583], [0.018, 7.351, -14.541], [-1.56, 4.062, -13.451], [-0.782, 1.442, -13.294], [-3.208, 9.185, -13.296], [-2.396, 6.602, -13.328], [-4.755, 5.871, -12.357], [0.022, 5.853, -12.137], [-0.924, 8.44, -12.07], [0.963, 3.225, -12.02], [-1.605, 2.898, -11.036], [-1.546, 5.223, -10.188], [1.536, 5.363, -10.1], [-1.568, 8.498, -10.077], [-4.782, 5.236, -10.046], [1.574, 3.386, -10.047], [-3.19, 7.816, -9.311], [-3.138, 5.865, -9.234], [0.005, 2.619, -9.189], [-0.004, 0.668, -9.162], [-0.007, 7.777, -9.181], [-0.062, 5.836, -9.075], [-3.189, 8.419, -7.408], [-3.164, 5.214, -7.372], [-3.199, 10.371, -7.344], [-3.174, 3.257, -7.358], [-0.014, 3.228, -7.341], [-0.014, 5.174, -7.289], [-4.776, 5.826, -6.456], [-1.6, 7.803, -6.454], [-4.771, 7.782, -6.456], [1.595, 5.826, -6.417], [-1.603, 5.847, -6.411], [-1.6, 2.586, -6.426], [-1.599, 5.196, -4.586], [-1.595, 3.239, -4.595], [-4.78, 5.198, -4.604], [-1.595, 8.435, -4.608], [1.597, 5.187, -4.585], [1.596, 3.23, -4.611], [-3.188, 2.599, -3.682], [0.0, 5.836, -3.682], [-3.188, 7.792, -3.682], [-3.188, 5.836, -3.682], [0.0, 2.599, -3.682], [0.0, 0.642, -3.682], [0.0, 5.196, -1.841], [0.0, 3.239, -1.841], [-3.188, 5.196, -1.841], [-3.188, 3.239, -1.841], [0.0, 0.002, -1.841], [-3.188, 8.433, -1.841], [-1.594, 2.599, -0.92], [1.594, 5.836, -0.92], [-1.594, 7.792, -0.92], [-1.594, 5.836, -0.92], [1.594, 2.599, -0.92], [-4.783, 5.836, -0.92], [1.594, 5.196, 0.92], [1.594, 3.239, 0.92], [-1.594, 5.196, 0.92], [-1.594, 3.239, 0.92], [-4.783, 5.196, 0.92], [-1.594, 8.433, 0.92], [0.0, 2.599, 1.841], [0.0, 0.642, 1.841], [-3.188, 2.599, 1.841], [0.0, 5.836, 1.841], [-3.188, 7.792, 1.841], [-3.188, 5.836, 1.841], [0.0, 0.002, 3.682], [-3.188, 8.433, 3.682], [0.0, 5.196, 3.682], [0.0, 3.239, 3.682], [-3.188, 5.196, 3.682], [-3.188, 3.239, 3.682], [1.592, 2.6, 4.588], [-4.783, 5.836, 4.598], [-1.591, 2.602, 4.6], [1.593, 5.839, 4.605], [-1.594, 7.789, 4.59], [-1.594, 5.832, 4.608], [-4.784, 5.191, 6.434], [1.592, 3.255, 6.411], [-1.585, 5.195, 6.453], [1.589, 5.21, 6.451], [-1.599, 8.431, 6.425], [-1.585, 3.238, 6.443], [-3.206, 7.783, 7.314], [-3.197, 5.834, 7.354], [0.012, 0.666, 7.354], [-0.004, 7.787, 7.331], [0.026, 2.624, 7.359], [-0.002, 5.835, 7.396], [-3.248, 8.445, 9.112], [-3.175, 3.268, 9.148], [-3.191, 10.389, 9.183], [-3.172, 5.225, 9.21], [0.047, 3.283, 9.205], [-0.002, 5.229, 9.291], [-1.578, 2.63, 10.024], [-1.611, 7.931, 10.074], [1.62, 5.892, 10.082], [-1.596, 5.958, 10.099], [-4.758, 7.874, 10.215], [-4.793, 5.562, 11.008], [-2.188, 5.737, 12.09], [2.13, 5.678, 12.11], [-2.776, 8.466, 12.186], [-1.484, 3.16, 12.357], [1.079, 2.577, 12.807], [-0.596, 7.545, 13.41], [0.054, 4.994, 13.34], [-4.635, 5.118, 13.571], [2.483, 4.402, 14.532], [-3.059, 7.022, 14.571], [-2.263, 4.407, 14.63], [-1.436, 1.76, 14.643], [-5.462, 6.335, 15.821], [0.155, 3.733, 15.727], [-0.673, 6.282, 15.879], [-1.494, 8.867, 15.911], [-3.895, 8.207, 17.049], [1.718, 5.601, 17.056], [-2.237, 3.014, 17.056], [-3.073, 5.617, 17.065], [-5.46, 4.905, 18.309], [0.137, 2.305, 18.281], [-0.669, 4.902, 18.315], [-1.493, 7.501, 18.334], [-3.872, 6.79, 19.567], [1.717, 4.189, 19.515], [0.959, 6.8, 19.508], [-3.055, 4.188, 19.508]]}, "structure_relaxed_in_r2scan": {"lattice_angstrom": [[3.188, 5.194, 0.0], [-6.377, 5.194, 0.0], [2.462, 1.313, 35.309]], "species": ["Pt", "Pt", "Pt", "Pt", "Pt", "Pt", "Pt", "Pt", "Pt", "Pt", "Pt", "Pt", "Pt", "Ga", "Ga", "N", "Ga", "N", "Ga", "N", "Ga", "N", "Ga", "N", "N", "Ga", "Ga", "N", "N", "Ga", "N", "Ga", "Ga", "N", "N", "Ga", "Ga", "N", "Ga", "N", "Ga", "N", "Ga", "N", "Ga", "N", "Ga", "N", "Ga", "N", "Ga", "N", "Ga", "N", "Ga", "N", "Ga", "N", "Ga", "N", "Ga", "N", "Ga", "N", "Ga", "N", "Ga", "N", "Ga", "N", "Ga", "N", "Ga", "N", "Ga", "N", "Ga", "N", "Ga", "N", "Ga", "N", "Ga", "N", "Ga", "N", "Ga", "Ga", "N", "N", "Ga", "N", "N", "Ga", "Ga", "N", "N", "N", "Ga", "Ga", "N", "Ga", "Ga", "Ga", "N", "N", "Ga", "Pt", "Pt", "Pt", "Pt", "Pt", "Pt", "Pt", "Ga", "Pt", "Pt", "Pt", "Pt", "Pt", "Pt", "Pt", "Pt", "Pt", "Pt", "Pt", "Pt", "Pt", "Pt", "Pt", "Pt", "Pt", "Pt", "Pt", "Pt", "Pt"], "cartesian_positions_angstrom": [[-3.973, 4.713, -14.647], [-4.793, 7.386, -14.597], [0.824, 4.745, -14.568], [-0.013, 7.335, -14.551], [-1.585, 4.056, -13.473], [-0.823, 1.433, -13.305], [-3.235, 9.174, -13.31], [-2.416, 6.593, -13.323], [-4.786, 5.883, -12.395], [-0.012, 5.878, -12.163], [-0.928, 8.458, -12.035], [0.948, 3.231, -11.966], [-1.607, 2.91, -11.066], [-1.536, 5.229, -10.186], [1.535, 5.355, -10.091], [-1.56, 8.509, -10.051], [-4.777, 5.244, -10.065], [1.584, 3.396, -10.017], [-3.181, 7.819, -9.298], [-3.133, 5.872, -9.238], [-0.002, 2.623, -9.193], [0.0, 0.671, -9.167], [0.004, 7.787, -9.176], [-0.053, 5.846, -9.065], [-3.186, 8.424, -7.4], [-3.162, 5.22, -7.374], [-3.195, 10.376, -7.348], [-3.169, 3.265, -7.35], [-0.014, 3.232, -7.338], [-0.011, 5.178, -7.284], [-4.773, 5.831, -6.457], [-1.594, 7.806, -6.453], [-4.773, 7.785, -6.456], [1.6, 5.829, -6.416], [-1.602, 5.852, -6.409], [-1.598, 2.589, -6.422], [-1.6, 5.197, -4.586], [-1.594, 3.241, -4.59], [-4.779, 5.198, -4.606], [-1.595, 8.437, -4.606], [1.597, 5.188, -4.586], [1.596, 3.232, -4.609], [-3.188, 2.599, -3.682], [0.0, 5.836, -3.682], [-3.188, 7.792, -3.682], [-3.188, 5.836, -3.682], [0.0, 2.599, -3.682], [0.0, 0.642, -3.682], [0.0, 5.196, -1.841], [0.0, 3.239, -1.841], [-3.188, 5.196, -1.841], [-3.188, 3.239, -1.841], [0.0, 0.002, -1.841], [-3.188, 8.433, -1.841], [-1.594, 2.599, -0.92], [1.594, 5.836, -0.92], [-1.594, 7.792, -0.92], [-1.594, 5.836, -0.92], [1.594, 2.599, -0.92], [-4.783, 5.836, -0.92], [1.594, 5.196, 0.92], [1.594, 3.239, 0.92], [-1.594, 5.196, 0.92], [-1.594, 3.239, 0.92], [-4.783, 5.196, 0.92], [-1.594, 8.433, 0.92], [0.0, 2.599, 1.841], [0.0, 0.642, 1.841], [-3.188, 2.599, 1.841], [0.0, 5.836, 1.841], [-3.188, 7.792, 1.841], [-3.188, 5.836, 1.841], [0.0, 0.002, 3.682], [-3.188, 8.433, 3.682], [0.0, 5.196, 3.682], [0.0, 3.239, 3.682], [-3.188, 5.196, 3.682], [-3.188, 3.239, 3.682], [1.591, 2.602, 4.588], [-4.781, 5.84, 4.59], [-1.592, 2.603, 4.606], [1.593, 5.842, 4.602], [-1.591, 7.788, 4.59], [-1.594, 5.833, 4.605], [-4.779, 5.196, 6.427], [1.594, 3.261, 6.411], [-1.588, 5.198, 6.454], [1.597, 5.216, 6.451], [-1.588, 8.435, 6.42], [-1.584, 3.244, 6.452], [-3.196, 7.785, 7.299], [-3.195, 5.836, 7.352], [0.02, 0.678, 7.339], [-0.002, 7.794, 7.35], [0.029, 2.629, 7.364], [-0.0, 5.842, 7.385], [-3.215, 8.469, 9.084], [-3.181, 3.268, 9.18], [-3.152, 10.412, 9.173], [-3.2, 5.23, 9.222], [0.056, 3.29, 9.218], [-0.004, 5.229, 9.268], [-1.571, 2.635, 10.057], [-1.627, 7.904, 10.09], [1.623, 5.895, 10.028], [-1.598, 5.949, 10.076], [-4.718, 7.889, 10.176], [-4.801, 5.645, 11.041], [-2.174, 5.711, 12.07], [2.109, 5.674, 12.034], [-2.923, 8.408, 12.188], [-1.475, 3.148, 12.417], [1.007, 2.478, 13.147], [-0.639, 7.606, 13.397], [0.074, 5.048, 13.353], [-4.641, 5.039, 13.548], [2.515, 4.388, 14.523], [-3.048, 6.996, 14.578], [-2.246, 4.393, 14.64], [-1.429, 1.722, 14.631], [-5.437, 6.302, 15.824], [0.178, 3.703, 15.714], [-0.643, 6.268, 15.828], [-1.472, 8.853, 15.919], [-3.88, 8.176, 17.038], [1.744, 5.568, 17.038], [-2.234, 2.99, 17.034], [-3.063, 5.599, 17.053], [-5.483, 4.881, 18.286], [0.119, 2.281, 18.254], [-0.672, 4.871, 18.237], [-1.498, 7.462, 18.292], [-3.906, 6.765, 19.525], [1.672, 4.159, 19.482], [0.917, 6.78, 19.448], [-3.101, 4.164, 19.479]]}}, {"contact_face": "(311)", "contact_strains_percent": [2.4, 0.5], "area_angstrom2": 66.2, "formula": "Ga66N62Pt55", "electron_barrier_eV": 1.58, "hole_barrier_eV": 1.57, "interface_energy_J_per_m2": 1.15, "rough_electron_barriers_at_the_semiconductors_upper_and_lower_faces_from_the_field_in_its_middle_eV": [1.71, 1.46], "k_mesh": [4, 4, 1], "largest_force_eV_per_angstrom": 0.083, "relaxation_settled": true, "thickest_mixed_layer_angstrom": 2.1, "contact_atoms": 55, "contact_atoms_over_3.6_angstrom_from_the_semiconductors": 30, "structure_from_the_learned_potential": {"lattice_angstrom": [[-6.377, 0.0, 0.0], [-3.188, -10.388, 0.0], [-3.28, -3.201, 35.726]], "species": ["Pt", "Pt", "Pt", "Pt", "Pt", "Ga", "Pt", "Pt", "Pt", "Pt", "Pt", "Pt", "Pt", "Pt", "Pt", "Pt", "Ga", "Ga", "Ga", "N", "N", "Ga", "Ga", "Ga", "N", "Ga", "N", "N", "Ga", "N", "N", "N", "Ga", "Ga", "Ga", "N", "N", "Ga", "Ga", "N", "N", "Ga", "N", "Ga", "Ga", "N", "Ga", "N", "Ga", "N", "Ga", "N", "Ga", "N", "Ga", "N", "Ga", "N", "Ga", "N", "Ga", "N", "Ga", "N", "Ga", "N", "Ga", "N", "Ga", "N", "Ga", "N", "Ga", "N", "Ga", "N", "Ga", "N", "Ga", "N", "Ga", "N", "Ga", "N", "Ga", "N", "Ga", "N", "Ga", "N", "Ga", "N", "Ga", "N", "Ga", "N", "Ga", "N", "Ga", "N", "Ga", "N", "Ga", "N", "Ga", "N", "Ga", "N", "Ga", "N", "Ga", "Ga", "N", "Ga", "Ga", "N", "N", "N", "N", "N", "N", "Ga", "Ga", "Ga", "N", "Ga", "Ga", "Ga", "N", "Ga", "N", "N", "Ga", "N", "N", "N", "N", "Ga", "Ga", "N", "Ga", "Ga", "Ga", "Pt", "Pt", "Pt", "Pt", "Pt", "Pt", "Pt", "Pt", "Pt", "Pt", "Pt", "Pt", "Pt", "Pt", "Pt", "Pt", "Pt", "Pt", "Pt", "Pt", "Pt", "Pt", "Pt", "Pt", "Pt", "Pt", "Pt", "Pt", "Pt", "Pt", "Pt", "Pt", "Pt", "Pt", "Pt", "Pt", "Pt", "Pt", "Pt", "Pt"], "cartesian_positions_angstrom": [[-7.098, -9.073, -14.305], [-1.86, -0.849, -14.237], [-2.642, -6.969, -14.238], [-4.503, -4.894, -14.181], [-6.371, -2.817, -14.136], [-3.627, -2.581, -13.117], [-6.525, -6.734, -13.127], [-5.881, -0.344, -13.048], [-4.603, -8.847, -13.038], [-2.137, -4.603, -12.742], [-3.303, -0.132, -12.13], [-5.981, -4.372, -11.993], [-4.096, -6.482, -11.982], [-8.343, -8.281, -11.88], [-1.446, -2.128, -11.247], [-4.968, -2.019, -11.036], [-7.981, -5.195, -10.267], [-4.799, -10.265, -10.213], [-7.975, -10.126, -10.106], [-7.971, -7.166, -10.111], [-4.728, -7.029, -10.017], [-4.805, -5.092, -9.901], [-3.184, -2.602, -9.36], [-6.344, -7.721, -9.238], [-3.241, -9.689, -9.187], [-6.454, -2.684, -9.199], [-3.131, -4.538, -9.158], [-6.337, -9.668, -9.147], [-3.181, -7.731, -9.156], [-6.481, -4.606, -9.068], [-3.183, -1.952, -7.466], [-6.395, -1.956, -7.405], [-6.394, 0.002, -7.366], [-3.177, 0.011, -7.359], [-3.165, -5.186, -7.326], [-6.37, -7.165, -7.341], [-3.175, -7.139, -7.308], [-6.404, -5.229, -7.266], [-4.776, -2.595, -6.486], [-7.978, -9.767, -6.45], [-4.78, -4.546, -6.434], [-1.613, -2.594, -6.458], [-4.779, -9.755, -6.425], [-7.96, -7.807, -6.428], [-4.778, -7.794, -6.425], [-1.604, -4.539, -6.388], [-1.597, -5.198, -4.573], [-7.968, -7.154, -4.593], [-4.779, -5.189, -4.593], [-4.783, -7.146, -4.592], [-7.972, -10.391, -4.602], [-4.781, -1.961, -4.632], [-4.782, -10.388, -4.591], [-1.598, -1.954, -4.616], [-3.188, -7.789, -3.682], [-3.188, -9.746, -3.682], [-6.377, -7.789, -3.682], [-6.377, -9.746, -3.682], [-6.377, -2.595, -3.682], [-6.377, -4.552, -3.682], [-3.188, -2.595, -3.682], [-3.188, -4.552, -3.682], [-6.377, -5.192, -1.841], [-6.377, -7.148, -1.841], [-3.188, -5.192, -1.841], [-3.188, -7.148, -1.841], [-6.377, -10.386, -1.841], [-3.188, -1.955, -1.841], [-3.188, -10.386, -1.841], [-6.377, -1.955, -1.841], [-7.971, -7.789, -0.92], [-7.971, -9.746, -0.92], [-4.783, -7.789, -0.92], [-4.783, -9.746, -0.92], [-4.783, -2.595, -0.92], [-4.783, -4.552, -0.92], [-1.594, -2.595, -0.92], [-1.594, -4.552, -0.92], [-4.783, -5.192, 0.92], [-4.783, -7.148, 0.92], [-1.594, -5.192, 0.92], [-7.971, -7.148, 0.92], [-4.783, -10.386, 0.92], [-1.594, -1.955, 0.92], [-7.971, -10.386, 0.92], [-4.783, -1.955, 0.92], [-6.377, -7.789, 1.841], [-6.377, -9.746, 1.841], [-3.188, -7.789, 1.841], [-3.188, -9.746, 1.841], [-3.188, -2.595, 1.841], [-3.188, -4.552, 1.841], [-6.377, -2.595, 1.841], [-6.377, -4.552, 1.841], [-3.188, -5.192, 3.682], [-3.188, -7.148, 3.682], [-6.377, -5.192, 3.682], [-6.377, -7.148, 3.682], [-3.188, -10.386, 3.682], [-6.377, -1.955, 3.682], [-6.377, -10.386, 3.682], [-3.188, -1.955, 3.682], [-4.779, -7.786, 4.609], [-4.785, -9.743, 4.605], [-7.974, -7.796, 4.594], [-7.97, -9.751, 4.604], [-1.593, -2.588, 4.596], [-1.593, -4.544, 4.571], [-4.782, -2.593, 4.605], [-4.784, -4.552, 4.592], [-7.962, -5.19, 6.391], [-4.788, -5.186, 6.43], [-1.588, -1.939, 6.429], [-4.778, 0.001, 6.45], [-1.6, 0.015, 6.453], [-7.98, -7.146, 6.428], [-4.782, -1.955, 6.449], [-4.777, -7.147, 6.462], [-3.167, -4.535, 7.285], [-6.394, -4.546, 7.32], [-3.183, -9.736, 7.354], [-6.395, -7.804, 7.338], [-3.17, -2.574, 7.355], [-6.388, -2.594, 7.357], [-6.385, -9.75, 7.393], [-3.172, -7.788, 7.387], [-3.126, -5.175, 9.093], [-6.418, -5.183, 9.167], [-6.449, -7.13, 9.158], [-6.388, 0.014, 9.197], [-3.153, -1.915, 9.193], [-6.401, -1.936, 9.198], [-3.198, 0.019, 9.285], [-3.144, -7.121, 9.261], [-4.766, -4.5, 9.863], [-4.769, -9.637, 10.028], [-1.602, -4.492, 10.062], [-4.828, -7.706, 10.029], [-4.777, -2.535, 10.077], [-8.008, -9.79, 10.178], [-1.599, -2.544, 10.226], [-7.947, -7.81, 10.302], [-4.43, -5.064, 11.615], [-5.343, -0.54, 11.936], [-4.322, -9.256, 12.039], [-1.861, -4.931, 12.098], [-6.255, -6.922, 12.146], [-3.662, -2.706, 12.35], [-1.077, -2.177, 12.7], [-8.179, -8.566, 13.167], [-3.73, -6.71, 13.266], [-3.048, -0.233, 13.241], [-5.851, -4.298, 13.394], [-5.212, -1.896, 14.38], [-3.841, -10.282, 14.425], [-7.67, -6.169, 14.462], [-5.714, -8.248, 14.478], [-3.238, -4.204, 14.511], [-7.166, -3.699, 15.67], [-3.197, -7.896, 15.669], [-2.639, -1.681, 15.568], [-5.197, -5.824, 15.683], [-7.691, -9.961, 15.598], [-6.475, -1.285, 16.756], [-2.652, -5.452, 16.841], [-5.182, -9.61, 16.801], [-4.594, -3.358, 16.765], [-7.074, -7.519, 16.834], [-9.006, -9.248, 17.967], [-2.045, -2.976, 17.955], [-4.536, -7.172, 18.0], [-3.945, -0.917, 17.964], [-6.48, -5.071, 18.033], [-8.383, -6.791, 19.176], [-1.39, -0.521, 19.128], [-3.906, -4.733, 19.184], [-6.488, -8.844, 19.174], [-5.851, -2.648, 19.129], [-1.342, -4.381, 20.4], [-3.941, -8.444, 20.346], [-3.279, -2.26, 20.267], [-5.827, -6.452, 20.382], [-5.228, -0.2, 20.286]]}, "structure_relaxed_in_r2scan": {"lattice_angstrom": [[-6.377, 0.0, 0.0], [-3.188, -10.388, 0.0], [-3.276, -3.149, 35.719]], "species": ["Pt", "Pt", "Pt", "Pt", "Pt", "Ga", "Pt", "Pt", "Pt", "Pt", "Pt", "Pt", "Pt", "Pt", "Pt", "Pt", "Ga", "Ga", "Ga", "N", "N", "Ga", "Ga", "Ga", "N", "Ga", "N", "N", "Ga", "N", "N", "N", "Ga", "Ga", "Ga", "N", "N", "Ga", "Ga", "N", "N", "Ga", "N", "Ga", "Ga", "N", "Ga", "N", "Ga", "N", "Ga", "N", "Ga", "N", "Ga", "N", "Ga", "N", "Ga", "N", "Ga", "N", "Ga", "N", "Ga", "N", "Ga", "N", "Ga", "N", "Ga", "N", "Ga", "N", "Ga", "N", "Ga", "N", "Ga", "N", "Ga", "N", "Ga", "N", "Ga", "N", "Ga", "N", "Ga", "N", "Ga", "N", "Ga", "N", "Ga", "N", "Ga", "N", "Ga", "N", "Ga", "N", "Ga", "N", "Ga", "N", "Ga", "N", "Ga", "N", "Ga", "Ga", "N", "Ga", "Ga", "N", "N", "N", "N", "N", "N", "Ga", "Ga", "Ga", "N", "Ga", "Ga", "Ga", "N", "Ga", "N", "N", "Ga", "N", "N", "N", "N", "Ga", "Ga", "N", "Ga", "Ga", "Ga", "Pt", "Pt", "Pt", "Pt", "Pt", "Pt", "Pt", "Pt", "Pt", "Pt", "Pt", "Pt", "Pt", "Pt", "Pt", "Pt", "Pt", "Pt", "Pt", "Pt", "Pt", "Pt", "Pt", "Pt", "Pt", "Pt", "Pt", "Pt", "Pt", "Pt", "Pt", "Pt", "Pt", "Pt", "Pt", "Pt", "Pt", "Pt", "Pt", "Pt"], "cartesian_positions_angstrom": [[-7.142, -9.085, -14.318], [-1.897, -0.884, -14.225], [-2.67, -7.044, -14.235], [-4.522, -4.941, -14.199], [-6.418, -2.864, -14.153], [-3.649, -2.614, -13.119], [-6.461, -6.722, -13.172], [-5.877, -0.386, -13.076], [-4.576, -8.864, -13.035], [-2.132, -4.644, -12.742], [-3.309, -0.115, -12.137], [-5.971, -4.366, -12.004], [-4.061, -6.504, -11.956], [-8.261, -8.22, -11.882], [-1.436, -2.09, -11.208], [-4.977, -2.001, -11.041], [-7.99, -5.193, -10.277], [-4.807, -10.209, -10.243], [-7.975, -10.086, -10.136], [-7.964, -7.158, -10.076], [-4.716, -7.021, -9.995], [-4.806, -5.088, -9.932], [-3.186, -2.593, -9.372], [-6.336, -7.706, -9.219], [-3.24, -9.683, -9.19], [-6.441, -2.682, -9.197], [-3.136, -4.532, -9.163], [-6.341, -9.648, -9.14], [-3.175, -7.725, -9.141], [-6.48, -4.603, -9.072], [-3.183, -1.948, -7.466], [-6.395, -1.952, -7.4], [-6.394, 0.003, -7.372], [-3.177, 0.012, -7.363], [-3.166, -5.18, -7.332], [-6.366, -7.156, -7.325], [-3.173, -7.132, -7.296], [-6.403, -5.222, -7.27], [-4.775, -2.59, -6.489], [-7.978, -9.762, -6.449], [-4.778, -4.542, -6.433], [-1.614, -2.591, -6.463], [-4.779, -9.751, -6.423], [-7.958, -7.805, -6.425], [-4.775, -7.794, -6.421], [-1.605, -4.536, -6.388], [-1.598, -5.196, -4.576], [-7.968, -7.152, -4.589], [-4.779, -5.187, -4.595], [-4.782, -7.144, -4.588], [-7.972, -10.391, -4.604], [-4.78, -1.96, -4.629], [-4.782, -10.389, -4.593], [-1.599, -1.954, -4.615], [-3.188, -7.789, -3.682], [-3.188, -9.746, -3.682], [-6.377, -7.789, -3.682], [-6.377, -9.746, -3.682], [-6.377, -2.595, -3.682], [-6.377, -4.552, -3.682], [-3.188, -2.595, -3.682], [-3.188, -4.552, -3.682], [-6.377, -5.192, -1.841], [-6.377, -7.148, -1.841], [-3.188, -5.192, -1.841], [-3.188, -7.148, -1.841], [-6.377, -10.386, -1.841], [-3.188, -1.955, -1.841], [-3.188, -10.386, -1.841], [-6.377, -1.955, -1.841], [-7.971, -7.789, -0.92], [-7.971, -9.746, -0.92], [-4.783, -7.789, -0.92], [-4.783, -9.746, -0.92], [-4.783, -2.595, -0.92], [-4.783, -4.552, -0.92], [-1.594, -2.595, -0.92], [-1.594, -4.552, -0.92], [-4.783, -5.192, 0.92], [-4.783, -7.148, 0.92], [-1.594, -5.192, 0.92], [-7.971, -7.148, 0.92], [-4.783, -10.386, 0.92], [-1.594, -1.955, 0.92], [-7.971, -10.386, 0.92], [-4.783, -1.955, 0.92], [-6.377, -7.789, 1.841], [-6.377, -9.746, 1.841], [-3.188, -7.789, 1.841], [-3.188, -9.746, 1.841], [-3.188, -2.595, 1.841], [-3.188, -4.552, 1.841], [-6.377, -2.595, 1.841], [-6.377, -4.552, 1.841], [-3.188, -5.192, 3.682], [-3.188, -7.148, 3.682], [-6.377, -5.192, 3.682], [-6.377, -7.148, 3.682], [-3.188, -10.386, 3.682], [-6.377, -1.955, 3.682], [-6.377, -10.386, 3.682], [-3.188, -1.955, 3.682], [-4.779, -7.788, 4.611], [-4.785, -9.744, 4.604], [-7.975, -7.799, 4.595], [-7.97, -9.752, 4.602], [-1.593, -2.59, 4.598], [-1.592, -4.544, 4.568], [-4.782, -2.595, 4.607], [-4.784, -4.552, 4.591], [-7.962, -5.195, 6.391], [-4.788, -5.19, 6.433], [-1.585, -1.942, 6.43], [-4.78, -0.004, 6.453], [-1.599, 0.011, 6.456], [-7.984, -7.15, 6.425], [-4.78, -1.959, 6.451], [-4.776, -7.151, 6.462], [-3.166, -4.538, 7.279], [-6.395, -4.55, 7.317], [-3.184, -9.742, 7.356], [-6.399, -7.809, 7.336], [-3.167, -2.58, 7.36], [-6.385, -2.6, 7.364], [-6.386, -9.754, 7.39], [-3.172, -7.794, 7.396], [-3.121, -5.183, 9.091], [-6.422, -5.195, 9.165], [-6.46, -7.141, 9.148], [-6.389, 0.008, 9.206], [-3.14, -1.921, 9.197], [-6.388, -1.946, 9.207], [-3.198, 0.014, 9.287], [-3.146, -7.131, 9.27], [-4.766, -4.51, 9.842], [-4.77, -9.638, 10.02], [-1.6, -4.497, 10.048], [-4.841, -7.71, 10.032], [-4.76, -2.545, 10.088], [-8.009, -9.802, 10.174], [-1.585, -2.564, 10.231], [-7.946, -7.83, 10.328], [-4.424, -5.069, 11.604], [-5.359, -0.513, 11.952], [-4.382, -9.214, 12.04], [-1.892, -4.939, 12.095], [-6.235, -6.907, 12.164], [-3.697, -2.728, 12.378], [-1.098, -2.203, 12.707], [-8.198, -8.522, 13.112], [-3.764, -6.668, 13.348], [-3.035, -0.266, 13.257], [-5.844, -4.305, 13.396], [-5.234, -1.889, 14.398], [-3.81, -10.238, 14.408], [-7.639, -6.172, 14.467], [-5.703, -8.257, 14.472], [-3.181, -4.166, 14.537], [-7.126, -3.658, 15.657], [-3.175, -7.882, 15.675], [-2.606, -1.663, 15.57], [-5.187, -5.813, 15.685], [-7.664, -9.936, 15.56], [-6.437, -1.25, 16.763], [-2.638, -5.453, 16.84], [-5.167, -9.607, 16.803], [-4.578, -3.348, 16.761], [-7.077, -7.528, 16.826], [-9.006, -9.226, 17.955], [-2.026, -2.992, 17.958], [-4.584, -7.169, 18.006], [-3.932, -0.912, 17.933], [-6.504, -5.086, 18.013], [-8.433, -6.794, 19.167], [-1.388, -0.522, 19.102], [-3.962, -4.738, 19.148], [-6.509, -8.858, 19.17], [-5.854, -2.656, 19.121], [-1.379, -4.378, 20.38], [-3.986, -8.448, 20.334], [-3.312, -2.274, 20.241], [-5.87, -6.443, 20.404], [-5.227, -0.204, 20.269]]}}], "notes_on_the_results": {"notes": ["in all of its cells the two crystals have mixed, so the interface isn't abrupt: the barrier there is that of the mixed layer found, and not of the contact's own crystal and face, and the interface energy includes the heat of that reaction, as far as this thin cell and short search let it go", "the search could add or remove atoms at the chemical potentials given, as if from a reservoir, and the interface energy includes what that gained; had the two crystals been their only source, with pure elements left over, the same cells would give 1.39 J/m², or less if those elements reacted in turn"]}, "run_times": ["structure search with the learned potential PET-MAD, 5 runs (136 to 183 atoms): 516 to 1,189 s each on 16 vCPUs (AMD EPYC).", "r²SCAN relaxation in our DFT code, 2 runs (136 to 183 atoms): 181 to 229 s each on 16 vCPUs (AMD EPYC, Intel Xeon).", "r²SCAN single point in our DFT code (136 atoms): 382 s on 16 vCPUs (AMD EPYC).", "r²SCAN single point in our DFT code (183 atoms): 426 s on 16 vCPUs (AMD EPYC)."]}